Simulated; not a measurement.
{"material": "amorphous C₇₁Si₂₉ at 2.052 g/cm³", "nominal_atomic_percent": {"C": 71.0, "Si": 29.0}, "how_its_cells_were_made": "Learned potentials (NEPs) cooled 6 melts of about 100 atoms (starting temperature 3300 to 4000 K) at 33 to 140 K/ps, at the stated density. Of several coolings of each, the amorphous one of lowest energy was annealed by the learned potential PET-MAD. The amorphous ones were 5 from NEP89. VASP, in r²SCAN+rVV10 without spin, then relaxed each glass's atoms at 0 K. Springs hindered gas molecules from forming while it was hot. The density is an input. So fast a quench leaves far more dangling bonds than a real film has, and the composition may really crystallise or unmix.", "remarks": ["Some of these results are doubtful; see the notes after them."], "cell": "Number 4 of 5. One cell's values scatter about the glass's.", "atoms_in_the_cell": {"C": 71, "Si": 29}, "structure": {"method": "A learned potential's quench, last relaxed in r²SCAN+rVV10 by our DFT code.", "cubic_cell_side_angstrom": 11.05, "positions_angstrom": {"C": [[0.97, 2.64, 10.77], [1.79, 6.53, 4.05], [9.13, 10.66, 3.97], [3.26, 6.54, 6.12], [2.65, 7.64, 1.25], [10.47, 7.07, 4.5], [2.9, 6.29, 1.71], [5.41, 0.57, 2.2], [3.18, 2.45, 9.35], [9.26, 3.08, 8.65], [3.65, 2.1, 8.03], [6.87, 4.41, 8.86], [6.38, 6.32, 0.65], [1.71, 10.77, 0.31], [8.91, 5.85, 3.19], [3.38, 9.74, 4.37], [2.22, 2.57, 4.1], [5.88, 7.44, 0.75], [4.34, 6.11, 5.29], [1.0, 7.53, 6.22], [6.9, 0.31, 5.92], [10.02, 0.55, 10.02], [4.59, 5.39, 9.39], [2.84, 6.98, 9.95], [2.9, 6.07, 3.23], [2.35, 7.85, 10.93], [8.09, 6.49, 5.4], [7.22, 10.82, 7.07], [5.65, 6.04, 5.86], [8.97, 9.12, 0.1], [2.67, 7.37, 8.53], [10.37, 3.41, 4.76], [9.12, 1.51, 10.91], [2.86, 0.01, 1.08], [4.41, 1.59, 2.17], [9.12, 6.53, 4.42], [3.57, 5.86, 10.35], [3.47, 6.62, 7.54], [3.14, 8.97, 3.38], [7.85, 3.38, 9.09], [8.63, 0.43, 3.0], [7.69, 5.33, 2.83], [5.23, 5.03, 3.29], [5.75, 5.84, 7.26], [10.46, 3.73, 5.94], [0.89, 2.54, 8.2], [5.09, 10.33, 1.74], [3.72, 10.02, 1.5], [3.36, 5.42, 0.67], [10.87, 7.97, 5.55], [3.09, 8.77, 2.05], [10.28, 9.22, 5.84], [6.28, 0.96, 4.93], [6.56, 5.42, 3.7], [1.75, 2.58, 9.49], [4.79, 1.55, 7.49], [5.57, 4.39, 9.59], [1.53, 2.89, 3.01], [1.99, 6.84, 5.5], [0.42, 6.55, 3.63], [3.49, 10.55, 5.4], [6.99, 5.46, 7.87], [9.57, 9.91, 4.86], [6.8, 6.0, 5.0], [7.92, 9.31, 0.71], [3.23, 1.33, 1.46], [4.13, 5.73, 3.91], [3.62, 3.99, 0.9], [0.26, 9.26, 8.9], [2.87, 2.27, 5.2], [4.59, 5.97, 8.07]], "Si": [[10.72, 3.23, 2.97], [6.1, 9.22, 0.67], [10.53, 5.54, 2.31], [0.86, 7.64, 8.09], [0.36, 0.82, 0.2], [9.73, 5.4, 11.04], [10.62, 3.94, 7.74], [10.26, 6.08, 8.64], [9.64, 9.77, 9.6], [5.7, 9.59, 9.35], [2.18, 2.84, 1.24], [7.39, 1.94, 10.18], [6.18, 0.68, 8.44], [4.88, 3.52, 2.19], [2.17, 1.93, 6.94], [10.1, 3.16, 10.48], [6.84, 2.81, 1.27], [4.51, 3.15, 10.51], [7.57, 5.0, 0.98], [10.31, 1.38, 8.34], [8.28, 6.71, 7.31], [9.66, 1.31, 1.72], [3.42, 9.31, 8.57], [4.5, 1.1, 5.61], [0.06, 10.28, 7.23], [6.95, 1.14, 3.14], [2.34, 10.58, 6.87], [1.74, 9.46, 10.16], [7.72, 9.2, 8.04]]}}, "density": {"method": "It's an input.", "g_per_cm3": 2.05}, "pressure": {"method": "The static pressure at that density, in r²SCAN+rVV10 by our DFT code.", "known_error": "It was within 1.5 GPa of VASP's in 19 films. It depends on the quench, and isn't a prediction of a deposited film's stress.", "gpa": -4.3}, "thermal_conductivity": {"method": "Calculated by the harmonic theory of Allen and Feldman, in r²SCAN+rVV10 without spin, by our plane-wave PAW DFT code. That relaxed the cell's atoms again at its volume, to 0.003 eV/Å, and found its force constants by perturbation theory, at 500 eV and the k-point (¼, ¼, ¼). They were interpolated to 4×4×4 wavevectors. The long-ranged forces of the Born charges are left out in this cell, where the filled and empty levels at that k-point, which may be a defect's, lie within 0.5 eV, and the levels there are smeared by 0.05 eV. A mode's diffusivity sums its couplings to the others by the heat flux, and we gave that sum's delta function a Gaussian's standard deviation of 1.8 meV, which is four spacings of the lower half of the modes. The modes have Bose–Einstein statistics, and the structure is frozen at every temperature. Anharmonicity, the long free paths of sound waves, any electrons' heat and a film's interfaces are left out.", "known_error": "It failed its check, and can read far too low. For 17 films of silicon nitride, silicon and carbon at room temperature, it gave a median 0.7 of the measured value, and 0.4 to 1.0 for eight in ten. It told them apart no better than one constant does. Hydrogenated silicon came out at a third of the measured value, and a bulk diamond-like carbon at under a tenth. Three carbon films read 0.8 to 1.5 at room temperature, and 0.4 to 0.9 at 100 K.", "cautions": ["Some of these results are doubtful; see the notes after them."], "at_300_k_w_per_m_k": 0.967, "along_x_y_and_z_at_300_k_w_per_m_k": [1.13, 0.598, 1.17], "by_temperature_w_per_m_k": {"100 K": 0.396, "150 K": 0.606, "200 K": 0.763, "250 K": 0.879, "300 K": 0.967, "400 K": 1.09, "500 K": 1.16, "600 K": 1.21}, "notes_on_the_results": {"cautions": ["In this cell, halving or doubling the Gaussian changes the value at 100 K by 13%."]}}, "notes_on_the_results": {"remarks": ["1 of the 6 melts ended with crystallites or stacked layers, and is left out.", "The cells that count have small voids, as 2% of their volume lies over 2.5 Å from any atom."]}, "run_times": ["r²SCAN+rVV10 relaxation, perturbation theory and Allen–Feldman sums in our DFT code (100 atoms): 419 s on 16 vCPUs (AMD EPYC)."]}